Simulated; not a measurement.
{"formula": "C12H24Cl2CuMn2N4O8", "space_group": "P-1", "property": "refractive index and optical absorption", "method": {"name": "r²SCAN+rVV10 by independent particles, moved to HSE06's gap, without excitons, local fields, phonons or spin–orbit coupling", "program": "dft", "known_error": "We have no test on magnets, and in our tests on 54 other crystals with direct gaps over 1.2 eV, it missed the refractive index measured below the gap by 3% on average."}, "notes": ["The onsets share the error of HSE06's gap. In our tests on 44 magnetic insulators of 3d metals, HSE06 missed the measured gap, mostly an edge of absorption, by 0.7 eV on average, and was usually too wide.", "Coordinates of k are in the reciprocal axes of the conventional cell.", "The remaining notes are on the crystal's structure and ground state.", "Without a U, the gap in r²SCAN+rVV10 of a compound with moments on an open d shell can be several times too narrow.", "r²SCAN+rVV10 can choose the wrong magnetic order, or give one to a crystal that really has none."], "caution": "Some of these results are doubtful; see the notes after them.", "values": {"refractive_index_at_long_wavelengths": 1.6, "electronic_permittivity": 2.57, "refractive_index_at_589_nm": 1.62, "refractive_index_at_589_nm_by_polarisation": {"at 10° from a": 1.57, "at 27° from b": 1.59, "at 48° from c": 1.68}, "birefringence_at_long_wavelengths": 0.1, "birefringence_at_589_nm": 0.107, "abbe_number": 58, "onset_of_direct_absorption_at_1_per_μm_eV": 5.78, "onset_above_band_gap_eV": 2.47, "onset_of_direct_absorption_at_10_per_μm_eV": 6.76, "direct_absorption_at_589_nm_per_μm": 0, "efficiency_of_an_ideal_solar_cell_0.5_μm_thick_by_direct_absorption_percent": 0.3}, "structure": {"cell": {"a": 6.536, "b": 8.215, "c": 10.777, "alpha": 110.88, "beta": 95.15, "gamma": 107.15}, "sites": [["N", "2i", 0.1315, 0.9479, 0.1514], ["N", "2i", 0.2323, 0.2529, 0.0599], ["H", "2i", 0.0399, 0.7133, 0.2069], ["H", "2i", 0.1016, 0.6721, 0.0439], ["H", "2i", 0.1089, 0.0298, 0.2427], ["H", "2i", 0.173, 0.0597, 0.5997], ["H", "2i", 0.2071, 0.3467, 0.1448], ["H", "2i", 0.2965, 0.9822, 0.1573], ["H", "2i", 0.302, 0.4567, 0.9736], ["H", "2i", 0.2937, 0.2307, 0.8698], ["H", "2i", 0.3114, 0.0411, 0.4663], ["H", "2i", 0.3828, 0.2452, 0.0845], ["H", "2i", 0.4369, 0.8568, 0.3092], ["H", "2i", 0.494, 0.3447, 0.7561], ["Cu", "1a", 0, 0, 0], ["Mn", "2i", 0.1134, 0.6405, 0.6374], ["C", "2i", 0.0234, 0.7478, 0.1183], ["C", "2i", 0.1995, 0.2714, 0.5274], ["C", "2i", 0.2169, 0.3075, 0.9441], ["C", "2i", 0.2936, 0.1404, 0.5598], ["C", "2i", 0.3097, 0.6561, 0.3903], ["C", "2i", 0.4895, 0.757, 0.3368], ["O", "2i", 0.0847, 0.2157, 0.409], ["O", "2i", 0.1589, 0.5104, 0.3049], ["O", "2i", 0.2348, 0.4272, 0.6218], ["O", "2i", 0.3176, 0.7244, 0.5159], ["Cl", "2i", 0.3139, 0.867, 0.8554]], "relaxed_in": "r²SCAN+rVV10", "starting_structure": "a measured one from the Crystallography Open Database"}, "ground_state": {"method": "r²SCAN+rVV10", "program": "dft", "energy_above_hull_meV_per_atom": 115, "magnetic_order": "ferrimagnetic", "kind_of_order_is_decided_in_this_method": false}, "notes_on_the_results": {"notes": ["Every transition is moved up by 2.30 eV, which makes the least direct gap 3.32 eV, as in HSE06. That is also its band gap, to within 0.02 eV.", "The transition across r²SCAN+rVV10's least direct gap, at the zone-boundary point k = (0, 0.5, 0), is forbidden or nearly so: its Kane energy 2|p|²/m is under 0.01 eV. No transition at that point up to 3.0 eV higher has a mean Kane energy of 1 eV.", "Direct absorption that is under 1 per μm, but can still matter in a thick piece, begins at the least direct gap of 3.32 eV.", "Some polarisation reaches 1 per μm at 3.33 eV, and each has done so by 6.16 eV. But they don't all reach it at once until 6.59 eV.", "Up to 10 eV, the mean ε₂, smoothed, has peaks of 1.3 at 6.9 eV, 0.57 at 7.8 eV and 3.0 at 9.3 eV.", "The shift exceeds the gap that it corrects, so the strength of the absorption near the edge is uncertain. Where that absorption is strong, the index is uncertain too, even at long wavelengths. In a magnet one shift for all transitions is crude, and those within an ion's own shell, which colour many such crystals, are missing. Local fields would lower the index and the absorption most for light polarised perpendicular to its chains.", "The remaining notes are on the crystal's structure and ground state.", "The magnetic order is undecided, since the lowest states are too close to rank with confidence."]}, "run_times": {"this_property": ["HSE06 single point with band energies (53 atoms, 18 k-points, bands at 7 k-points, spin-polarised): 2.0 min on 32 vCPUs (AMD EPYC).", "r²SCAN+rVV10 single point with independent-particle optics, 2 runs (53 atoms, 90 k-points, spin-polarised): 4.6 min (1 k-point for the optics, 73 empty bands) and 26 min (135 empty bands) on 16 vCPUs (AMD EPYC).", "Together these used 9.1 vCPU-hours."]}}